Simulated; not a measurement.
{"formula": "LiSr2TcH6", "space_group": "P-3m1", "property": "relaxed structure and formation energy", "method": {"name": "r²SCAN", "program": "dft", "known_error": "On compounds other than oxides and halides in our tests, it missed measured formation enthalpies by 0.06 eV per atom and volumes by 1.6% on average. Its competing phases and elements may have used any of our builds. Put on one zero, their energies agreed within 0.13 meV per atom in nine of ten, but about one magnetic run in fifty ended in another state."}, "notes": ["A learned potential took the relaxation's first steps, and DFT finished it. No distortion of lower symmetry was looked for, except any that an order of spins or orbitals brings, so the crystal may be unstable against one.", "The hull is built from a list of measured and predicted phases of these elements, in the same method. Most of those were relaxed by a learned potential and then loosely by DFT, which in a few left the potential's cell as it was.", "In our tests the cohesive energies of 22 transition metals missed by 0.4 eV per atom on average, and a compound carries its elements' errors in proportion.", "The density takes Tc's mass number as 98.", "The formation energy leaves out zero-point energy, which matters with so much hydrogen.", "The formation energy is relative to bcc Li, fcc Sr (ferromagnetic in r²SCAN, unlike the real metal; the moments lower that metal by about 8 meV per Sr atom), hcp Tc and H₂ molecules.", "Technetium has no stable isotope, so this crystal is radioactive.", "The gap in r²SCAN is typically 20 to 30% too narrow, by our tests."], "values": {"formation_energy_eV_per_atom": -0.555, "energy_above_hull_meV_per_atom": 36, "cohesive_energy_eV_per_atom": 3.1, "band_gap_eV": 1.99, "gap_is_direct": false, "least_direct_gap_eV": 2.07, "density_g_per_cm3": 3.95, "volume_Å3_per_atom": 12.02, "magnetic_order": "none", "dimensions_of_bonding": 3, "is_polar": false, "nearest_neighbours_Å": {"Tc–H": 1.81, "Li–H": 1.99, "Sr–H": 2.67}, "neighbours": {"Li": "6 H at 1.99 Å [LiH₆ octahedron, angles 79 to 101°]", "Sr": "12 H (6 at 2.67, 3 at 2.69 and 3 at 3.17 Å) [SrH₁₂ anticuboctahedron]", "Tc": "6 H at 1.81 Å [TcH₆ octahedron]", "H": "1 Tc at 1.81 Å, 1 Li at 1.99 Å and 4 Sr (2 at 2.67, 1 at 2.69 and 1 at 3.17 Å)"}, "shortest_distances_of_other_pairs_Å": {"Li–Tc": 2.43, "Sr–Tc": 3.27, "Li–Sr": 3.37, "Sr–Sr": 3.75}, "lowest_mixture_of_other_formulas": [{"formula": "LiSrH3", "space_group": "Pm-3m", "share_of_atoms": 0.5, "formation_energy_eV_per_atom": -0.607}, {"formula": "Sr2TcH6", "space_group": "Fm-3m", "share_of_atoms": 0.45, "formation_energy_eV_per_atom": -0.508, "structure_is_by_analogy": true}, {"formula": "Tc", "share_of_atoms": 0.05}]}, "structure": {"cell": {"a": 5.345, "c": 4.859}, "sites": [["Li", "1a", 0, 0, 0], ["Sr", "2d", "1/3", "2/3", 0.2805], ["Tc", "1b", 0, 0, 0.5], ["H", "6i", 0.1575, 0.8425, 0.7201]], "relaxed_in": "r²SCAN", "before_relaxation": {"source": "a calculated one from the Alexandria database", "space_group": "P-3m1", "cell": {"a": 5.341, "c": 4.879}, "sites": [["Li", "1a", 0, 0, 0], ["Sr", "2d", "1/3", "2/3", 0.2801], ["Tc", "1b", 0, 0, 0.5], ["H", "6i", 0.1581, 0.8419, 0.7199]]}}, "notes_on_the_results": {"notes": ["Through its 6 H, Li shares faces with 6 Sr and 2 Tc, and corners with 6 Sr. Through its 12 H, Sr shares faces with 3 Li, 8 Sr and 3 Tc, and corners with 3 Li, 6 Sr and 3 Tc. Through its 6 H, Tc shares faces with 2 Li and 6 Sr, and corners with 6 Sr.", "The crystal lies 36 meV per atom above another structure of this formula, one from our own calculations in space group Fm-3m. That structure has a formation energy of −0.591 eV per atom and 11.1 Å³ per atom, and is listed with 10 atoms in its primitive cell. On its own mesh of k-points, that structure's gap is 2.0 eV in r²SCAN.", "The relaxed crystal is itself among the listed phases, one from Alexandria.", "No moments survive from a start with parallel spins.", "The band gap is indirect, from Γ to a point near k = (0.33, 0.31, 0.5). The least direct gap lies at M. Here k is in the reciprocal axes of the conventional cell."]}, "run_times": {"relaxation_and_ground_state": ["The learned potential PET-MAD, first guess at the structure, which DFT may not use (10 atoms): 12 s on 4 vCPUs (AMD EPYC).", "r²SCAN single point, 2 runs (10 atoms): 7 s (5×5×5 k-mesh, spin-polarised) and 11 s (384 k-points) on 4 vCPUs (AMD EPYC).", "r²SCAN relaxation (10 atoms, 5×5×5 k-mesh, 5 steps): 9 s on 4 vCPUs (AMD EPYC).", "r²SCAN single point with band energies, 4 runs (10 atoms, 5×5×5 k-mesh): from 4 s (bands at 15 k-points) to 7 s (bands at 75 k-points) on 4 vCPUs, summing to 21 s.", "Together these used 4.0 vCPU-minutes."]}}